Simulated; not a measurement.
{"formula": "Cr2RhIr", "space_group": "I4/mmm", "property": "altermagnetism and spin splitting", "method": {"name": "r²SCAN", "program": "dft", "known_error": "Its classing of a given order agreed with a second analysis for all 137 antiferromagnets in our tests, so it is as sure as the calculated order and structure."}, "notes": ["In the calculated order, spins are opposed in all of the Cr–Cr pairs at 2.72 Å and in none at 3.67 Å. The real crystal's pattern can be another.", "The values leave out spin–orbit coupling.", "The remaining notes are on the crystal's structure and ground state.", "r²SCAN puts the magnetic metals Cr, Fe and Co too low in energy beside many of their compounds, so one that has been made can seem unstable, most of all where that element is among its competing phases.", "r²SCAN can give a metal moments that are too large, or that the real one lacks, and can choose the wrong order.", "r²SCAN's large moments on Cr made several metals' volumes over 5% too large in our tests."], "values": {"is_altermagnet": false, "largest_spin_moment_within_a_sphere_μB": 2.78}, "structure": {"cell": {"a": 3.85, "c": 7.34}, "sites": [["Cr", "4d", 0, 0.5, 0.25], ["Rh", "2a", 0, 0, 0], ["Ir", "2b", 0, 0, 0.5]], "relaxed_in": "r²SCAN", "starting_structure": "a calculated one from the Alexandria database"}, "ground_state": {"method": "r²SCAN", "program": "dft", "energy_above_hull_meV_per_atom": 8, "magnetic_order": "antiferromagnetic"}, "notes_on_the_results": {"notes": ["It isn't an altermagnet, since a translation takes one spin's atoms to the other's, which makes the two spins' bands the same at every k-point. None of the orders that were searched is one."]}}